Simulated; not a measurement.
{"formula": "MnPd5Ge", "space_group": "P4/mmm", "property": "magnetic moments under pressure", "method": {"name": "r²SCAN, from cells of slightly less and more volume with the shape and atoms relaxed, at 0 K", "program": "dft", "known_error": "In our tests of r²SCAN on three strongly magnetic metals, the net moment's fall with pressure was within 12% of the measured one in two of them, but three times too small in YFe₂, and in 29 crystals whose d ln m/d ln V was 1 or more, another meta-GGA found no magnetic order in half, and typically differed by a factor of two in the rest."}, "notes": ["The remaining notes are on the crystal's structure and ground state.", "r²SCAN can give a metal moments that are too large, or that the real one lacks, and can choose the wrong order."], "values": {"log_moment_slope_with_log_volume": 0.24, "hydrostatic_bulk_modulus_GPa": 157}, "structure": {"cell": {"a": 3.972, "c": 6.875}, "sites": [["Mn", "1a", 0, 0, 0], ["Pd", "1c", 0.5, 0.5, 0], ["Pd", "4i", 0, 0.5, 0.2826], ["Ge", "1d", 0.5, 0.5, 0.5]], "relaxed_in": "r²SCAN", "starting_structure": "a calculated one from the Alexandria database"}, "ground_state": {"method": "r²SCAN", "program": "dft", "energy_above_hull_meV_per_atom": 3, "magnetic_order": "antiferromagnetic"}, "notes_on_the_results": {"notes": ["With 2% less and more volume (steps of 0.02 in ln V), and the shape and atoms relaxed, in the same magnetic order, the pressure changes by +3.31 and −2.98 GPa, which is a bulk modulus of 157 GPa. Each 1% of volume changes a by 0.34% and c by 0.31%.", "The integral of the spin density's size, which is 0.70 μB per atom, changes by −0.49% when squeezed and by +0.48% when stretched, so d ln m/d ln V is 0.24."]}, "run_times": {"this_property": ["r²SCAN relaxation in a fixed cell, 5 runs (28 atoms, 200 k-points, spin-polarised): from 40 s (1 step) to 2.3 min (3 steps) on 16 vCPUs, summing to 6.1 min."]}}